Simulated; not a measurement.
{"formula": "YAgSeS", "space_group": "P2_1", "property": "phonon spectrum", "method": {"name": "harmonic phonons by finite displacements in r²SCAN", "program": "The DFT code for the forces and phonopy 4.13 for the interpolation, with our own scripts for the force constants and sums", "known_error": "In our tests of r²SCAN on insulators without moments, the highest optical frequency at Γ, without any longitudinal shift, was typically 1.3% from the measured one (91 crystals) and the entropy at 298 K 1.2% (62), with nine in ten within about 6 and 4%, but one soft polar mode was 30% too low."}, "notes": ["The force constants are from frozen waves at 8 distinct wavevectors, on a superlattice that is at least 8 Å across.", "The LO–TO splitting is from Born charges and ε∞ found by perturbation theory with r²SCAN.", "The optical frequencies at Γ are without the shift of the longitudinal modes.", "On a superlattice under 10 Å across the displacements may be off by 5% or more, since it has few of the long waves on which they rest.", "The sums over the modes are given whether or not the crystal survives to each temperature, and leave out anharmonicity and thermal expansion.", "An instability between the calculated wavevectors could be missed, as could a weak one to a uniform strain.", "The Debye temperature is that of a Debye spectrum with the same mean frequency, and can lie far from the usual one, which rests on the sound waves.", "The dispersion's lines are in the reciprocal axes of the conventional cell, and run from Γ up to the wave that doubles the primitive cell. A point with * is interpolated, which is least sure for the lowest branches, and can make a real mode imaginary. At ζ = 0 the longitudinal modes have their shift for that direction. On a superlattice under 10 Å across, a low mode with * can be off by half or more, as one was in our test of HfVGe.", "Wavevectors q are in the reciprocal axes of the conventional cell.", "The remaining notes are on the crystal's structure and ground state.", "r²SCAN puts Cu's and Ag's filled d levels too high, so such a compound's gap is typically 0.6 to 1.1 eV too narrow, and can close."], "structure": {"cell": {"a": 4.185, "b": 6.666, "c": 6.667, "beta": 91.06}, "sites": [["Ag", "2a", 0.0009, 0, 0.2519], ["Y", "2a", 0.2267, 0.4922, 0.2648], ["Se", "2a", 0.2782, 0.1967, 0.9499], ["S", "2a", 0.261, 0.7945, 0.5489]], "relaxed_in": "r²SCAN", "starting_structure": "a calculated one from the Open Quantum Materials Database"}, "values": {"has_imaginary_modes": false, "highest_frequency_cm-1": 312, "optical_frequencies_at_gamma_cm-1": [37, 66, 66, 70, 76, 88, 89, 124, 141, 145, 153, 163, 167, 172, 186, 194, 210, 227, 227, 253, 285], "highest_longitudinal_frequency_at_gamma_cm-1": 312, "frequencies_at_zone_boundary_cm-1": {"q = (1/2, 0, 0)": [33, 50, 51, 60, 77, 77, 95, 95, 112, 113, 144, 147, 148, 152, 162, 172, 173, 188, 204, 216, 233, 246, 259, 272], "q = (1/2, 1/2, 1/2)": [38, 38, 50, 50, 74, 74, 90, 90, 118, 118, 137, 137, 146, 146, 168, 168, 181, 181, 201, 201, 234, 234, 268, 268], "q = (1/2, 0, 1/2)": [38, 39, 61, 62, 69, 75, 88, 89, 91, 99, 142, 148, 151, 154, 164, 172, 186, 187, 203, 217, 234, 243, 259, 266], "q = (1/2, 1/2, 0)": [38, 38, 61, 61, 73, 73, 88, 88, 95, 95, 141, 141, 157, 157, 174, 174, 186, 186, 201, 201, 236, 236, 269, 269], "q = (0, 0, 1/2)": [38, 38, 50, 50, 62, 65, 85, 88, 109, 110, 116, 126, 144, 146, 156, 167, 178, 188, 212, 221, 228, 238, 255, 312], "q = (0, 1/2, 0)": [39, 39, 50, 50, 63, 63, 86, 86, 110, 110, 121, 121, 148, 148, 153, 153, 191, 191, 215, 215, 224, 224, 291, 291], "q = (0, 1/2, 1/2)": [47, 47, 51, 51, 55, 55, 68, 68, 101, 101, 139, 139, 150, 150, 168, 168, 181, 181, 221, 221, 224, 224, 275, 275]}, "dispersion_cm-1": {"(ζ, 0, 0)": {"ζ = 0": [0, 0, 0, 37, 66, 66, 71, 76, 88, 90, 124, 145, 149, 159, 163, 172, 177, 186, 194, 227, 227, 253, 273, 289], "ζ = 1/8*": [20, 21, 36, 39, 66, 66, 73, 82, 90, 99, 127, 146, 149, 155, 164, 168, 177, 186, 195, 225, 229, 252, 272, 286], "ζ = 1/4*": [35, 38, 38, 56, 68, 68, 85, 87, 104, 121, 134, 142, 144, 153, 159, 169, 172, 185, 199, 222, 232, 249, 267, 281], "ζ = 3/8*": [34, 48, 48, 59, 73, 73, 90, 91, 120, 123, 136, 141, 145, 155, 162, 169, 172, 186, 203, 218, 233, 247, 262, 275], "ζ = 1/2": [33, 50, 51, 60, 77, 77, 95, 95, 112, 113, 144, 147, 148, 152, 162, 172, 173, 188, 204, 216, 233, 246, 259, 272]}, "(0, ζ, 0)": {"ζ = 0": [0, 0, 0, 37, 66, 66, 70, 76, 88, 89, 124, 141, 151, 153, 167, 169, 186, 187, 208, 210, 227, 230, 285, 294], "ζ = 1/8*": [14, 18, 26, 37, 64, 67, 74, 75, 88, 90, 126, 141, 150, 153, 163, 166, 187, 188, 209, 211, 226, 229, 285, 294], "ζ = 1/4*": [27, 31, 38, 47, 64, 66, 79, 79, 89, 93, 129, 141, 148, 153, 156, 159, 189, 190, 211, 213, 225, 228, 287, 293], "ζ = 3/8*": [35, 39, 42, 55, 62, 64, 84, 87, 97, 100, 126, 134, 147, 148, 154, 154, 190, 191, 213, 215, 224, 226, 289, 292], "ζ = 1/2": [39, 39, 50, 50, 63, 63, 86, 86, 110, 110, 121, 121, 148, 148, 153, 153, 191, 191, 215, 215, 224, 224, 291, 291]}, "(0, 0, ζ)": {"ζ = 0": [0, 0, 0, 37, 66, 67, 70, 76, 88, 89, 124, 144, 145, 163, 166, 168, 172, 194, 209, 215, 227, 240, 253, 312], "ζ = 1/8*": [14, 17, 26, 37, 64, 68, 73, 76, 86, 91, 125, 143, 146, 162, 164, 167, 172, 193, 210, 216, 227, 240, 253, 312], "ζ = 1/4*": [27, 31, 37, 48, 63, 66, 79, 81, 85, 95, 128, 142, 144, 156, 159, 168, 172, 192, 211, 218, 227, 239, 254, 312], "ζ = 3/8*": [35, 38, 41, 55, 62, 65, 84, 87, 96, 101, 124, 135, 143, 148, 157, 168, 175, 190, 212, 220, 228, 239, 255, 312], "ζ = 1/2": [38, 38, 50, 50, 62, 65, 85, 88, 109, 110, 116, 126, 144, 146, 156, 167, 178, 188, 212, 221, 228, 238, 255, 312]}}, "density_of_states": {"bin_width_cm-1": 20, "percent_of_modes": [0, 6, 10, 11, 9, 6, 6, 12, 10, 7, 6, 8, 2, 6, 2, 0]}, "mean_frequency_cm-1": 142, "mean_frequency_by_element_cm-1": {"Ag": 73, "Y": 133, "Se": 141, "S": 221}, "debye_temperature_of_the_mean_frequency_K": 272, "widest_gap_cm-1": 0, "zero_point_energy_meV_per_atom": 26.4, "vibrational_free_energy_meV_per_atom": {"50 K": 25, "100 K": 20, "200 K": -4, "298 K": -40, "600 K": -191, "1000 K": -451}, "vibrational_entropy_J_per_K_mol_atoms": {"50 K": 6.1, "100 K": 15.6, "200 K": 29.7, "298 K": 39.0, "600 K": 56.0, "1000 K": 68.6}, "isochoric_heat_capacity_J_per_K_mol_atoms": {"50 K": 9.7, "100 K": 17.5, "200 K": 22.5, "298 K": 23.8, "600 K": 24.6, "1000 K": 24.8}, "isochoric_specific_heat_at_298_K_J_per_g_K": 0.309, "mean_on_site_force_constant_N_per_m": {"Ag": 44, "Y": 107, "Se": 102, "S": 98}, "rms_displacement_along_one_axis_at_298_K_Å": {"Ag": 0.152, "Y": 0.096, "Se": 0.099, "S": 0.1}, "rms_displacement_along_one_axis_at_0_K_Å": {"Ag": 0.052, "Y": 0.042, "Se": 0.043, "S": 0.053}, "rms_displacement_by_axis_at_298_K_Å": {"Ag": {"a": 0.189, "b": 0.13, "c": 0.129}, "Y": {"a": 0.093, "b": 0.097, "c": 0.097}, "Se": {"a": 0.1, "b": 0.1, "c": 0.098}, "S": {"a": 0.1, "b": 0.099, "c": 0.101}}}, "ground_state": {"method": "r²SCAN", "program": "dft", "energy_above_hull_meV_per_atom": 20, "magnetic_order": "none"}, "notes_on_the_results": {"notes": ["The zone's boundary is listed only where a wave doubles the cell. The softest mode there has 95% of its kinetic energy on Ag, and moves the atoms mostly along a. Ag moves furthest.", "The spectrum has no gap wider than 6 cm⁻¹."]}, "run_times": {"this_property": ["r²SCAN single point, 25 runs (8 atoms, 128 k-points): 22 to 28 s each on 4 vCPUs (AMD EPYC), summing to 11 min.", "r²SCAN single point, 84 runs (16 atoms): from 11 s to 20 s (both of those: 64 k-points) on 16 vCPUs (AMD EPYC), summing to 20 min.", "r²SCAN DFPT permittivity and Born charges with their ground state (8 atoms, 128 k-points, further k-points of its own for the field's response): 32 s on 16 vCPUs (AMD EPYC).", "phonopy, phonon spectrum and thermal properties from given force constants (8 atoms): 2 s on 4 vCPUs (AMD EPYC).", "phonopy, phonon density of states from given force constants (8 atoms): 1 s on 4 vCPUs (AMD EPYC).", "phonopy, phonon dispersion from given force constants (8 atoms): 1 s on 4 vCPUs (AMD EPYC).", "Together these used 6.2 vCPU-hours."]}}